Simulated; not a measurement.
{"formula": "BeGeSb2", "space_group": "I-42d", "property": "surface energy and band edges", "of": {"face": "(0 0 1)", "termination": "half a plane of Sb, with BeGe at 1.47 Å beneath it as cut"}, "method": {"name": "r²SCAN+rVV10 on a slab, with HSE06 for the band edges that are marked so", "program": "dft", "known_error": "In our tests on ten faces, ionisation energies were on average 0.4 eV off in HSE06 and 0.8 in r²SCAN, and up to 1.1 and 1.7 too low (MgO), and seven faces' affinities 0.3 and 0.4 eV off on average, and up to 0.9 and 1.2; the surface energy is untested."}, "notes": ["The cut leaves half of one plane on each side, and a face that ends in a whole plane can have very different values.", "The cut breaks 5.9 Be–Sb (2.44 Å) and 5.9 Ge–Sb (2.64 Å) bonds per nm², for the two new faces together.", "The slab is bare and stoichiometric. A learned potential (PET-OMat) chose its cut and starting positions, from which r²SCAN+rVV10 relaxed it, with its middle held. A reconstruction may have been missed.", "The remaining notes are on the crystal's structure and ground state.", "With spin–orbit coupling a gap in r²SCAN+rVV10 is usually too narrow, so it needn't be nearer the real one than the gap without."], "caution": "Some of these results are doubtful; see the notes after them.", "structure": {"cell": {"a": 5.845, "c": 11.744}, "sites": [["Be", "4a", 0, 0, 0], ["Ge", "4b", 0, 0, 0.5], ["Sb", "8d", 0.22, 0.25, 0.125]], "relaxed_in": "r²SCAN+rVV10", "starting_structure": "a calculated one from the Alexandria database", "slab": {"atoms": 64, "thickness_A": 23.5, "surface_cell": {"a": 5.85, "b": 11.69, "gamma": 90.0}}}, "values": {"surface_energy_J_per_m2": 0.97, "ionisation_energy_eV": 4.53, "electron_affinity_eV": 4.36, "ionisation_energy_hse06_eV": 4.65, "electron_affinity_hse06_eV": 4.13, "gap_at_face_eV": 0.17, "tensile_surface_stress_averaged_over_directions_N_per_m": 1.2, "outer_atoms_move_out_from_slab_middle_A": {"Sb": {"least": -0.76, "greatest": 0.03}}}, "ground_state": {"method": "r²SCAN+rVV10", "program": "dft", "energy_above_hull_meV_per_atom": 15, "magnetic_order": "none"}, "notes_on_the_results": {"notes": ["Relaxing forms new Be–Ge bonds of 2.38 Å.", "It moves Be atoms by up to 1.2 Å, so the values are of a face that has rearranged, and may no longer end as it was cut.", "The values leave out spin–orbit coupling, which takes the crystal's gap from 0.17 to 0.00 eV, and can move both band edges. If it inverts the bands, the real face may have states that cross the gap.", "Another cut of this face, which the learned potential puts about as low or lower, wasn't calculated to the end or failed a check.", "The remaining notes are on the crystal's structure and ground state.", "In r²SCAN+rVV10, a gap as narrow as this crystal's is often half the real one, or less."]}, "run_times": {"this_property": ["The learned potential PET-OMat, first guess at the structure, which DFT may not use (8 atoms): 12 s on 4 vCPUs (AMD EPYC).", "The learned potential PET-OMat, screening and relaxations of candidate slabs, 4 runs (at most 128 atoms): from 40 s (1 face) to 4.9 min (13 faces) on 16 vCPUs (AMD EPYC), summing to 7.7 min.", "r²SCAN+rVV10 single point, 26 runs: from 14 s (16 atoms, 84 k-points) to 3.0 min (64 atoms, 40 k-points, cell with vacuum) on 16 vCPUs (AMD EPYC), summing to 24 min.", "r²SCAN+rVV10 single point, 5 runs: from 14 s (8 atoms, 150 k-points) to 31 s (16 atoms, 105 k-points) on 4 vCPUs (AMD EPYC), summing to 2.0 min.", "r²SCAN+rVV10 single point, 2 runs (8 atoms): 56 s (1,024 k-points) and 1.9 min (1,120 k-points) on 4 vCPUs.", "r²SCAN+rVV10 single point (24 atoms, 64 k-points, cell with vacuum): 44 s on 16 vCPUs (AMD EPYC).", "r²SCAN+rVV10 relaxation in a fixed cell, 11 runs (cell with vacuum): from 25 s (24 atoms, 16 k-points, 5 steps) to 3.7 min (64 atoms, 24 k-points, 4 steps) on 16 vCPUs (AMD EPYC), summing to 15 min.", "r²SCAN+rVV10 single point with band energies, 3 runs (64 atoms, cell with vacuum): from 2.3 min (15 k-points, bands at 18 k-points) to 3.4 min (40 k-points, bands at 17 k-points) on 16 vCPUs (AMD EPYC), summing to 8.1 min.", "r²SCAN+rVV10 single point with band energies, 2 runs (8 atoms, bands at 1 k-point): 7 s (75 k-points) and 10 s (5×5×5 k-mesh) on 4 vCPUs (AMD EPYC).", "HSE06 single point with band energies, 2 runs (8 atoms, 75 k-points): 16 s (bands at 2 k-points) and 23 s (bands at 3 k-points) on 16 vCPUs (AMD EPYC).", "HSE06 single point, 5 runs (cell with vacuum): from 68 s (24 atoms, 9 k-points) to 4.0 min (48 atoms, 6 k-points) on 16 vCPUs (AMD EPYC), summing to 12 min.", "r²SCAN+rVV10 relaxation in a fixed cell (24 atoms, 16 k-points, cell with vacuum, 4 steps): 1.8 min on 4 vCPUs (Intel Xeon 6975P-C).", "r²SCAN+rVV10 relaxation in a fixed cell (24 atoms, 36 k-points, cell with vacuum, 4 steps): 5 s on one H100 GPU.", "Together these used 19 vCPU-hours and 5 s of an H100.", "These runs were for 7 cuts of its faces together."]}}